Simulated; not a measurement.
{"formula": "Rb3YPu2Te6", "space_group": "C2/m", "property": "relaxed structure and formation energy", "method": {"name": "r²SCAN+rVV10", "program": "dft", "known_error": "On compounds of Pa to Cm in our tests, with or without rVV10, it missed over 50 measured formation enthalpies by 0.07 to 0.08 eV per atom and 147 volumes by 2.2% on average."}, "notes": ["A learned potential took the relaxation's first steps, and DFT finished it. No distortion of lower symmetry was looked for, except any that an order of spins or orbitals brings, so the crystal may be unstable against one.", "The values with spin–orbit coupling rest on a further run, with no atom moved and the spins started along c. All the others leave it out. With Pa to Cm we haven't tested the coupling's effect on the formation energy against measurement, and it can differ much between functionals and between programs.", "The hull is built from a list of measured and predicted phases of these elements, in the same method. Most of those were relaxed by a learned potential and then loosely by DFT, which in a few left the potential's cell as it was.", "In our tests the cohesive energies of 22 transition metals missed by 0.4 eV per atom on average, and a compound carries its elements' errors in proportion.", "In our tests the cohesive energies of Th to Cm missed by up to 1 eV per atom.", "The density takes Pu's mass number as 244.", "A label such as Rb1 counts that element's sites, in the structure's order.", "The formation energy is relative to bcc Rb, hcp Y (ferromagnetic in r²SCAN+rVV10, unlike the real metal; the moments lower that metal by about 40 meV per Y atom), distorted δ-Pu (not its usual form, antiferromagnetic in r²SCAN+rVV10, unlike the real metal) and trigonal Te.", "Our list of phases has no other structure of this formula, so none was compared.", "A partly filled 5f shell has several states in r²SCAN, and a calculation can end in one that is up to 0.1 eV per atom above the lowest, with another gap and another ranking of the magnetic orders.", "The moments on plutonium are the spins alone, without the orbital moment, which opposes the spin and is usually as large or larger. The real moments on plutonium, and their order, may be quite different, or they may vanish. With five 5f electrons plutonium's real moment is about 1 μB at most, and with six it is zero, so a larger spin here doesn't mean a larger real moment.", "Plutonium has no stable isotope, so this crystal is radioactive.", "Its gap is called direct or indirect in the zone of the magnetic cell, which is twice as large as the crystal's primitive cell and folds its bands.", "With moments on an open 5f shell, the gap in r²SCAN+rVV10 was typically one to two thirds of HSE06's in our tests, both without spin–orbit coupling, which may narrow them.", "r²SCAN+rVV10 can choose the wrong magnetic order, or give one to a crystal that really has none."], "caution": "Some of these results are doubtful; see the notes after them.", "structure": {"cell": {"a": 7.919, "b": 13.733, "c": 8.79, "beta": 107.45}, "sites": [["Rb", "2a", 0, 0, 0], ["Rb", "4g", 0, 0.3317, 0], ["Y", "2d", 0, 0.5, 0.5], ["Pu", "4h", 0, 0.1664, 0.5], ["Te", "4i", 0.2402, 0, 0.704], ["Te", "8j", 0.2319, 0.3359, 0.7029]], "relaxed_in": "r²SCAN+rVV10", "before_relaxation": {"source": "a calculated one from the Alexandria database", "space_group": "C2/m", "cell": {"a": 7.933, "b": 13.742, "c": 8.924, "beta": 107.23}, "sites": [["Rb", "2a", 0, 0, 0], ["Rb", "4g", 0, 0.3329, 0], ["Y", "2d", 0, 0.5, 0.5], ["Pu", "4h", 0, 0.1667, 0.5], ["Te", "4i", 0.2358, 0, 0.6996], ["Te", "8j", 0.2319, 0.3346, 0.6996]]}}, "values": {"formation_energy_eV_per_atom": -1.524, "energy_above_hull_meV_per_atom": 0, "cohesive_energy_eV_per_atom": 3.96, "band_gap_eV": 0.69, "gap_is_direct": true, "least_direct_gap_eV": 0.69, "density_g_per_cm3": 5.82, "volume_Å3_per_atom": 38.0, "magnetic_order": "antiferromagnetic", "kind_of_order_is_decided_in_this_method": false, "net_moment_μB_per_formula_unit": 0.0, "formation_energy_with_spin_orbit_eV_per_atom": -1.503, "band_gap_with_spin_orbit_eV": 0.67, "dimensions_of_bonding": 3, "is_polar": false, "nearest_neighbours_Å": {"Y–Te": 3.11, "Pu–Te": 3.16, "Rb–Te": 3.62}, "neighbours": {"Rb1": "6 Te (4 at 3.62 and 2 at 3.65 Å) [RbTe₆ octahedron, angles 77 to 103°]", "Rb2": "6 Te (4 at 3.62 and 2 at 3.65 Å) [RbTe₆ octahedron, angles 77 to 102°]", "Y": "6 Te at 3.11 Å [YTe₆ octahedron]", "Pu": "6 Te at 3.16 Å [PuTe₆ octahedron, angles 85 to 94°]", "Te1": "1 Y at 3.11 Å, 2 Pu at 3.16 Å and 3 Rb (2 at 3.62 and 1 at 3.65 Å)", "Te2": "1 Y at 3.11 Å, 2 Pu at 3.16 Å and 3 Rb (2 at 3.62 and 1 at 3.65 Å)"}, "lowest_mixture_of_other_formulas": [{"formula": "RbPuTe2", "space_group": "R-3m", "share_of_atoms": 0.667, "formation_energy_eV_per_atom": -1.453, "structure_is_by_analogy": true}, {"formula": "RbYTe2", "space_group": "R-3m", "share_of_atoms": 0.333, "formation_energy_eV_per_atom": -1.66, "structure_is_by_analogy": true}], "energy_above_that_mixture_meV_per_atom": -2}, "notes_on_the_results": {"notes": ["The lowest orders lie so close that the rougher and the final runs rank them differently, so the kind of order isn't decided.", "Through its 6 Te, Y shares edges with 6 Pu. Through its 6 Te, Pu shares edges with 3 Y and 3 Pu. That count leaves out Rb.", "In its magnetic order, a distortion strains the crystal by up to 0.5%, which is averaged out in the structure that is given.", "Spin–orbit coupling changes the gap by at most a third, and on average narrows the direct gaps by under a third of the least one, so the bands are taken not to be inverted by it. Its band edges weren't searched for again with spin–orbit coupling, so its gap with that may be too wide."]}, "run_times": {"relaxation_and_ground_state": ["The learned potential PET-OMat, first guess at the structure, which DFT may not use (12 atoms): 10 s on 4 vCPUs (Intel Xeon).", "r²SCAN+rVV10 single point (12 atoms, 3×3×3 k-mesh, spin-polarised): 5.2 min on 4 vCPUs (Intel Xeon).", "r²SCAN+rVV10 single point, 17 runs (spin-polarised): from 43 s (24 atoms, 30 k-points, light settings) to 5.4 min (24 atoms, 32 k-points, light settings) on 16 vCPUs (Intel Xeon), summing to 37 min.", "r²SCAN+rVV10 relaxation, 4 runs (spin-polarised): from 3.3 min (12 atoms, 144 k-points, 2 steps) to 6.3 min (12 atoms, 45 k-points, 8 steps) on 16 vCPUs (Intel Xeon), summing to 18 min.", "r²SCAN+rVV10 relaxation, 2 runs (24 atoms, spin-polarised): 21 min (72 k-points, 2 steps) and 36 min (24 k-points, 8 steps) on 32 vCPUs.", "r²SCAN+rVV10 relaxation, with its SCF unconverged, 2 runs (24 atoms, spin-polarised): 5.7 min (24 k-points) and 13 min (72 k-points) on 16 vCPUs (Intel Xeon).", "r²SCAN+rVV10 single point with band energies, with its SCF unconverged, 4 runs (24 atoms, 72 k-points, spin-polarised): from 12 min to 25 min (both of those: bands at 103 k-points) on 16 vCPUs (Intel Xeon), summing to 73 min.", "r²SCAN+rVV10 single point with band energies, 2 runs (24 atoms, 72 k-points, spin-polarised): 13 min (bands at 37 k-points) and 33 min (bands at 103 k-points) on 32 vCPUs.", "r²SCAN+rVV10 single point with band energies (24 atoms, 18 k-points, bands at 12 k-points, spin-polarised): 14 min on 16 vCPUs (Intel Xeon).", "r²SCAN+rVV10+SOC single point with band energies, with its SCF unconverged (24 atoms, 18 k-points, bands at 12 k-points): 62 min on 16 vCPUs (Intel Xeon).", "r²SCAN+rVV10+SOC single point with band energies (24 atoms, 18 k-points, bands at 12 k-points): 45 min on 16 vCPUs (Intel Xeon).", "Together these used 127 vCPU-hours."]}}